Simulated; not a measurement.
{"formula": "LaIr3Sn2", "space_group": "P6/mmm", "property": "Mössbauer parameters", "of": {"nucleus": "193Ir"}, "method": {"name": "r²SCAN", "program": "dft", "known_error": "These runs use's own PAW data, which differ from the ground state's."}, "notes": ["Spin–orbit coupling is left out, which can move the gradients at and beside Ir and Sn. In our tests it moved some heavy elements' by next to nothing, and Bi's in Bi₂Se₃ by over half."], "structure": {"cell": {"a": 5.83, "c": 4.112}, "sites": [["La", "1a", 0, 0, 0], ["Ir", "3g", 0.5, 0, 0.5], ["Sn", "2c", "1/3", "2/3", 0]], "relaxed_in": "r²SCAN", "starting_structure": "a calculated one from the Alexandria database"}, "values": {"sites": {"Ir": {"isomer_shift_mm_per_s": -0.87, "quadrupole_splitting_mm_per_s": 1.33, "Vzz_1e21_V_per_m2": 8.15, "asymmetry": 0.61, "Vzz_axis": "along c"}}}, "ground_state": {"method": "r²SCAN", "program": "dft", "energy_above_hull_meV_per_atom": 75, "magnetic_order": "none"}, "notes_on_the_results": {"notes": ["The parameters are for atoms at rest. Velocities are for the γ ray of 73 keV. The splitting has the sign of eQVzz, for the ground level's tabulated quadrupole moment Q of +751 mb (Stone, IAEA, INDC(NDS)-0833, 2021).", "At Ir, a coarser mesh of k-points changes the quadrupole splitting by 0.15 mm/s.", "By Löwdin's projections in the DFT code, Ir's d orbitals hold 8.18 electrons, and dxy + dx²−y² − (dxz + dyz)/2 − dz² is −0.07, with z along the axis of Vzz. These counts move charge from anions to cations, so they compare only between sites with like neighbours, and to about 0.03 electron. A positive imbalance makes Vzz more positive, but uneven p orbitals, which aren't counted, often outweigh it.", "The isomer shift is against Ir metal, from the density at the nucleus by a straight line that is fitted to the measured shifts of 7 sites. So few sites make the known error itself unsure, and five of them are complex ions, which we calculated in salts of our own choice."]}, "run_times": {"this_property": ["r²SCAN single point with electric field gradients (6 atoms, 3,920 k-points): 76 s on 4 vCPUs (Intel Xeon).", "r²SCAN single point with electric field gradients on a coarser k-mesh as a check (6 atoms, 1,936 k-points): 21 s on 4 vCPUs (Intel Xeon).", "r²SCAN single point (6 atoms, 972 k-points): 12 s on 4 vCPUs (AMD EPYC).", "Together these used 7.3 vCPU-minutes."]}}